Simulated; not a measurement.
{"formula": "Sc5Co2In4", "space_group": "Pbam", "property": "orbital make-up of the electronic states", "method": {"name": "r²SCAN, with Löwdin's projections of the states", "program": "our DFT code", "known_error": "In our tests on 61 crystals, our DFT code and VASP agreed within 0.05 eV on a centre and 1 point on a share nine times in ten, but another choice of orbitals often changes a share by 10 to 60% of itself, and typically moves a centre by 0.1 eV, or by 0.3 for an early metal's d and 0.7 for a metal's p."}, "notes": ["Our DFT code projects the states on free atoms' orbitals, made orthogonal by Löwdin's method, and our own script averages over energy, so counts and shares are approximate.", "A shell's centre is the mean energy of the middle 80% of its filled states, over all its element's atoms, and its marks are the means around their 10% and 90% points. Its count includes its share of the bonds, so a formally empty shell has one too.", "Energies are from the Fermi level, and states are counted down to −12 eV, or −17 for Sc 3d, In 5s and In 5p. A shell may have gaps between its marks, so its centre is a mean and needn't be a level. Weight in a distant band can pull a mark far out, and the centre too.", "Densities of states are of both spins, and are converged to about 5%, except beside narrow peaks and in dips. Those at the Fermi level are averaged over about 0.1 eV, so beside a steep edge they take in its tail.", "The rest of the states lies in shells that aren't named, such as most elements' outer s, or in no orbital, as between the atoms. Most metals' empty p shells aren't projected on, so their neighbours' counts and shares take in part of that weight.", "The d shell of Sc is wide enough to take in part of the neighbours' states, so its weight in the filled states and at the Fermi level can be too high.", "These states are calculated without spin–orbit coupling, which would split In 5p.", "The remaining notes are on the crystal's structure and ground state.", "r²SCAN puts the magnetic metals Cr, Fe and Co too low in energy beside many of their compounds, so one that has been made can seem unstable, most of all where that element is among its competing phases.", "r²SCAN can give a metal moments that are too large, or that the real one lacks, and can choose the wrong order."], "structure": {"cell": {"a": 7.586, "b": 17.343, "c": 3.301}, "sites": [["Sc", "2a", 0, 0, 0], ["Sc", "4g", 0.1254, 0.4119, 0], ["Sc", "4g", 0.244, 0.7216, 0], ["Co", "4h", 0.0371, 0.306, 0.5], ["In", "4h", 0.0677, 0.8475, 0.5], ["In", "4h", 0.2007, 0.5691, 0.5]], "relaxed_in": "r²SCAN", "starting_structure": "a calculated one from the Materials Project"}, "values": {"filled_shells": {"Sc 3d": {"electrons_per_atom": 1.9, "centre_eV": -1.6, "lower_mark_eV": -4.4, "upper_mark_eV": -0.3}, "Co 3d": {"electrons_per_atom": 7.9, "centre_eV": -1.63, "lower_mark_eV": -2.6, "upper_mark_eV": -0.7}, "In 5s": {"electrons_per_atom": 1.2, "centre_eV": -5.95, "lower_mark_eV": -7.9, "upper_mark_eV": -2.7}, "In 5p": {"electrons_per_atom": 2.5, "centre_eV": -2.48, "lower_mark_eV": -5.8, "upper_mark_eV": -0.6}}, "states_at_the_fermi_level_per_eV_per_atom": 0.48, "mean_states_per_eV_per_atom_in_ranges_from_the_fermi_level": {"−1.5 to 0 eV": 0.96, "−0.3 to 0 eV": 0.51, "0 to 0.3 eV": 0.49, "0 to 1.5 eV": 0.58}, "shares_at_the_fermi_level_percent": {"Sc 3d": 53, "In 5p": 21, "Co 3d": 14, "In 5s": 2, "the rest": 10}, "states_at_the_fermi_level_per_eV_per_atom_of_its_element": {"Sc 3d": 0.56, "Co 3d": 0.38, "In 5s": 0.021, "In 5p": 0.28}}, "ground_state": {"method": "r²SCAN", "program": "our DFT code", "energy_above_hull_meV_per_atom": 2, "magnetic_order": "antiferromagnetic"}, "notes_on_the_results": {"notes": ["Within 1.5 eV of the Fermi level the density of states, per eV and atom and averaged over about 0.1 eV, is highest (1.35) at −1.20 eV. It stays above half of that from −2.78 to −0.33 eV. Within 1.5 eV of the Fermi level it is lowest (0.33) at +0.90 eV."]}, "run_times": {"this_property": ["Our DFT code, r²SCAN single point with density of states (22 atoms, 165 k-points, 720-point k-mesh for the density of states, spin-polarised): 8.0 min on 16 vCPUs (AMD EPYC)."]}}